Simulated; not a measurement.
{"formula": "CaPdO3", "space_group": "Imma", "property": "refractive index and optical absorption", "method": {"name": "r²SCAN by independent particles, moved to HSE06's gap, without excitons, local fields, phonons or spin–orbit coupling", "program": "dft", "known_error": "In our tests on 54 crystals with direct gaps over 1.2 eV, it missed the refractive index measured below the gap by 3% on average, while Abbe numbers were about a quarter too high, and absorption near the edge was often only half the measured."}, "notes": ["The onsets share the error of HSE06's gap. We have no test on such crystals, and in our tests on nine compounds of Pd, Pt or Ir without moments, none an oxide, fluoride or chloride, HSE06 missed the measured gap by 0.3 eV on average, either way."], "caution": "Some of these results are doubtful; see the notes after them.", "structure": {"cell": {"a": 5.409, "b": 7.713, "c": 5.548}, "sites": [["Ca", "4e", 0, 0.25, 0.4841], ["Pd", "4a", 0, 0, 0], ["O", "4e", 0, 0.25, 0.8912], ["O", "8g", 0.25, 0.0665, 0.25]], "relaxed_in": "r²SCAN", "starting_structure": "a calculated one from the Open Quantum Materials Database"}, "values": {"refractive_index_at_long_wavelengths": 3.25, "electronic_permittivity": 10.5, "refractive_index_at_589_nm": 4.55, "refractive_index_at_589_nm_by_polarisation": {"along a": 4.33, "along b": 4.35, "along c": 4.95}, "birefringence_at_long_wavelengths": 0.16, "birefringence_at_589_nm": 0.623, "abbe_number": null, "onset_of_direct_absorption_at_1_per_μm_eV": 1.82, "onset_above_band_gap_eV": 0.61, "onset_of_direct_absorption_at_10_per_μm_eV": 2.11, "direct_absorption_at_589_nm_per_μm": 9.8, "efficiency_of_an_ideal_solar_cell_0.5_μm_thick_by_direct_absorption_percent": 16.1}, "ground_state": {"method": "r²SCAN", "program": "dft", "energy_above_hull_meV_per_atom": 86, "magnetic_order": "none"}, "notes_on_the_results": {"notes": ["Every transition is moved up by 1.12 eV, which makes the least direct gap 1.62 eV, as in HSE06. The band gap in HSE06 is 1.21 eV, and without phonons nothing is absorbed between the two.", "The transition across r²SCAN's least direct gap, at Γ, is forbidden or nearly so: its Kane energy 2|p|²/m is under 0.01 eV. No transition at that point up to 3.0 eV higher has a mean Kane energy of 1 eV.", "The polarisations' onsets lie close together: their spread, from where one reaches 1 per μm to where all do, is 0.01 eV.", "Up to 9 eV, the mean ε₂, smoothed by 0.1 eV, has peaks of 20 at 2.7 eV and 7.7 at 5.3 eV.", "Light of 589 nm lies above the direct gap, so the index there is the real part of a complex one, which we haven't tested and which can change fast with the wavelength. The mean index rises by 0.4561 from 656 to 486 nm, for an Abbe number of 7.8, which doesn't count, since the crystal absorbs at or near those wavelengths.", "Sunlight (AM1.5G) offers 39.4 mA/cm² above the band gap of 1.21 eV, of which a film 500 nm thick on a mirror, with no reflection at its front, absorbs 19.4 by direct transitions. With only the radiative loss of a perfect absorber with that gap, a film's efficiency would be 16.1%. With so indirect a gap a real film also absorbs with a phonon's help, as silicon does, and could be far more efficient. That is as uncertain as the absorption near the edge.", "The shift exceeds the gap that it corrects, so the strength of the absorption near the edge is uncertain.", "The remaining notes are on the crystal's structure and ground state.", "The crystal lies 86 meV per atom above another structure of this formula, one built by analogy with a form of CaRhO₃, in space group P2_1/m.", "In r²SCAN, a gap as narrow as this crystal's is often half the real one, or less."]}, "run_times": {"this_property": ["HSE06 single point with band energies (10 atoms, 5×5×5 k-mesh, bands at 3 k-points): 23 s on 16 vCPUs (Intel Xeon).", "r²SCAN single point with independent-particle optics (10 atoms, 300 k-points, 150-point k-mesh for the optics, 94 bands, k·p interpolation between the k-points): 27 s on 4 vCPUs (AMD EPYC).", "r²SCAN single point with independent-particle optics (10 atoms, 300 k-points, 1 k-point for the optics, 32 empty bands): 8 s on 4 vCPUs (AMD EPYC).", "Together these used 8.5 vCPU-minutes."]}}